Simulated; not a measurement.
{"formula": "Pb2VO2(SeO3)2Cl", "space_group": "P2_1", "property": "relaxed structure and ground state", "method": {"name": "optB86b-vdW", "program": "VASP 6.6.1", "in_general": "The crystal is relaxed with density functional theory in VASP, a plane-wave PAW code, using optB86b-vdW, a nonlocal van der Waals functional, with spin. DFT starts from a learned potential's guess (PET-MAD or PET-OMat) where that lies near the starting structure, and from the starting structure too where the guess goes far. A few collinear magnetic orders are tried wherever a moment survives, and the relaxation keeps the starting symmetry unless such an order lowers it. All this is at 0 K, for perfectly ordered crystals, without zero-point energy, spin–orbit coupling or a Hubbard U. VASP gives the energies, forces and stresses, and our own optimiser moves the atoms and the cell, with the stress corrected for the finite cutoff.", "caveats": ["Spin–orbit coupling, which is left out, may narrow or close this gap. In our tests on 186 insulators with lead, pooled over methods from PBE and r²SCAN to hybrids and G₀W₀, it took 0.3 eV off the gap in the median, and up to 1.4."]}, "values": {"volume_Å3_per_atom": 15.7, "density_g_per_cm3": 5.94, "formation_energy_eV_per_atom": -1.464, "band_gap_eV": 1.4, "least_direct_gap_eV": 1.46, "magnetic_order": "none"}, "structure": {"cell": {"a": 8.33, "b": 5.314, "c": 10.666, "beta": 111.41}, "sites": [["Pb", "2a", 0.178, 0, 0.186], ["Pb", "2a", 0.2942, 0.4634, 0.5081], ["V", "2a", 0.3508, 0.4879, 0.9428], ["Se", "2a", 0.1289, 0.9756, 0.8054], ["Se", "2a", 0.4941, 0.4583, 0.2734], ["Cl", "2a", 0.1199, 0.9501, 0.451], ["O", "2a", 0.0866, 0.4215, 0.2584], ["O", "2a", 0.1299, 0.2522, 0.8921], ["O", "2a", 0.1854, 0.7525, 0.9418], ["O", "2a", 0.3255, 0.3848, 0.1255], ["O", "2a", 0.3325, 0.5346, 0.7859], ["O", "2a", 0.4227, 0.7237, 0.3305], ["O", "2a", 0.4425, 0.2374, 0.3742], ["O", "2a", 0.4704, 0.1641, 0.9634]], "relaxed_in": "optB86b-vdW", "starting_structure": "a measured one from the Crystallography Open Database", "before_relaxation": {"space_group": "P2_1", "cell": {"a": 8.333, "b": 5.317, "c": 10.71, "beta": 111.7}, "sites": [["Pb", "2a", 0.1767, 0, 0.1829], ["Pb", "2a", 0.2927, 0.458, 0.5025], ["V", "2a", 0.3467, 0.4774, 0.9432], ["Se", "2a", 0.125, 0.9668, 0.808], ["Se", "2a", 0.4919, 0.4532, 0.2748], ["Cl", "2a", 0.1195, 0.9442, 0.4466], ["O", "2a", 0.0885, 0.4186, 0.2591], ["O", "2a", 0.1312, 0.2324, 0.8981], ["O", "2a", 0.174, 0.7419, 0.9349], ["O", "2a", 0.3269, 0.3834, 0.1282], ["O", "2a", 0.3293, 0.5123, 0.7878], ["O", "2a", 0.424, 0.7131, 0.3324], ["O", "2a", 0.4433, 0.233, 0.3738], ["O", "2a", 0.4784, 0.1561, 0.9692]]}}, "measured": ["Measured at an unlisted temperature: a = 8.333 Å, b = 5.317 Å, c = 10.710 Å and β = 111.70° (Cao et al., Inorganic Chemistry, 2014; COD 4340646). The relaxed volume is 0.3% smaller. In the measured cell, the relaxed fractional coordinates put every atom within 0.10 Å of its measured place."], "notes_on_the_results": {"notes": ["Relaxed Pb₂VO₂(SeO₃)₂Cl: space group P2_1, 28 atoms in the primitive cell, 15.70 Å³ per atom, 5.94 g/cm³", "Neighbours: Pb1 has 6 O at 2.53 to 2.94 Å and 1 Cl at 3.05 Å [1 more O at 3.13 Å]. Pb2 has 6 O at 2.51 to 2.89 Å and 2 Cl at 2.92 and 3.04 Å [1 more Cl at 3.63 Å]. V has 6 O (2 at 1.64 to 1.73 and 4 at 1.96 to 2.13 Å, the nearest two 104° apart) [VO₆ octahedron, uneven bonds, angles 73 to 104°]. Se1 and Se2 have 3 O at 1.70 to 1.80 Å [SeO₃ trigonal pyramid]. Cl has 3 Pb (1 at 2.92, 1 at 3.04 and 1 at 3.05 Å). O1 has 1 Se at 1.70 Å and 2 Pb at 2.57 and 2.60 Å. O2 and O3 have 1 Se at 1.73 to 1.80 Å, 1 V at 1.97 to 2.13 Å (Se–O–V 117 to 118°) and 1 Pb at 2.73 to 2.94 Å. O4 has 1 Se at 1.73 Å, 1 V at 2.11 Å (Se–O–V 118°) and 1 Pb at 2.59 Å. O5 has 1 V at 1.64 Å and 1 Pb at 2.89 Å (V–O–Pb 164°). O6 and O7 have 1 Se at 1.73 to 1.75 Å and 3 Pb at 2.51 to 2.85 Å. O8 has 2 V at 1.73 and 1.96 Å (146° apart). The shortest V–V distance is 3.54 Å.", "DFT ends in this structure both from the starting structure and from a learned potential's guess.", "Formation energy: −1.464 eV per atom, from fcc Pb (space group Fm-3m), bcc V (space group Im-3m), trigonal Se (space group P3_121), Cl₂ molecules and O₂ molecules.", "Magnetism: no moments survive from a start with parallel spins.", "Band gap (optB86b-vdW): 1.40 eV, indirect, from a point near k = (0, 0.39, 0.5) to Γ. The least direct gap is 1.46 eV, at the zone-boundary point k = (0, 0, 0.5). Spin–orbit coupling, which is left out, may narrow or close this gap. In our tests on 186 insulators with lead, pooled over methods from PBE and r²SCAN to hybrids and G₀W₀, it took 0.3 eV off the gap in the median, and up to 1.4. Here k is in the reciprocal axes of the conventional cell."]}, "run_times": {"this_calculation": ["The learned potential PET-OMat, first guess at the structure, which DFT may not use (28 atoms): 10 s on 4 vCPUs (Intel Xeon).", "VASP, optB86b-vdW single point, 2 runs (28 atoms, 12 k-points, spin-polarised, light settings): 2.1 min each on 32 vCPUs (AMD EPYC).", "The learned potential PET-OMat, finite-difference Hessian to precondition DFT's relaxation, 3 runs (28 atoms): 12 to 16 s each on 4 vCPUs (AMD EPYC), summing to 44 s.", "VASP, optB86b-vdW relaxation, 3 runs (28 atoms): from 7.9 min (9 k-points, 9 steps) to 10 min (50 k-points, 3 steps) on 32 vCPUs, summing to 28 min.", "VASP, optB86b-vdW single point with band energies (28 atoms, 24 k-points, bands at 78 k-points): 9.3 min on 32 vCPUs (AMD EPYC).", "Together these used 22 vCPU-hours."]}}